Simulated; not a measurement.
{"formula": "Rb2CuPdF6", "space_group": "I4/mmm", "property": "magnetic ground state among collinear orders", "method": {"name": "r²SCAN+U (U = 3 eV on Cu)", "program": "dft", "known_error": "It can choose the wrong order, or give one to a crystal that really has none, and on three antiferromagnets of divalent Cu in our tests, r²SCAN with a U made the strongest coupling 1.3 to 1.9 times the measured one. Its competing phases and elements may have used any of our builds. Put on one zero, their energies agreed within 0.13 meV per atom in nine of ten, but about one magnetic run in fifty ended in another state."}, "notes": ["The moments are spins alone, and a site's is that within a sphere whose radius is about 0.4 of its atom's shortest bond.", "A label such as F1 counts that element's sites, in the structure's order.", "Where Cu is beyond divalent, the gap and the moments can be false: r²SCAN with a U gave both to LaCuO₃, whose films are paramagnetic metals (Wang et al., arXiv:2504.07369, 2025).", "With a U, an order of the d orbitals can distort a crystal far more than it really does."], "caution": "Some of these results are doubtful; see the notes after them.", "structure": {"cell": {"a": 5.82, "c": 8.801}, "sites": [["Rb", "4d", 0, 0.5, 0.25], ["Cu", "2a", 0, 0, 0], ["Pd", "2b", 0, 0, 0.5], ["F", "4e", 0, 0, 0.2575], ["F", "8h", 0.2347, 0.2347, 0]], "relaxed_in": "r²SCAN+U (U = 3 eV on Cu)", "starting_structure": "a calculated one from the Materials Project"}, "values": {"magnetic_order": "antiferromagnetic", "kind_of_order_is_decided_in_this_method": true, "net_moment_μB_per_formula_unit": 0.0, "site_moments_μB": {"Cu": [0.74, -0.74], "Pd": [1.33, -1.33], "F1": [0.07, -0.07]}, "list_of_orders": [{"order": "the ground state's order (spins opposed in all of the Cu–Pd pairs at 4.12 Å and none at 4.40 Å)", "energy_meV_per_magnetic_atom": -12.3}, {"order": "Cu opposed to Pd (spins opposed in all of the Cu–Pd pairs at 4.12 Å and all at 4.40 Å)", "energy_meV_per_magnetic_atom": 0}, {"order": "spins opposed in half of the Cu–Pd pairs at 4.12 Å and all at 4.40 Å", "energy_meV_per_magnetic_atom": 57}, {"order": "spins opposed in half of the Cu–Pd pairs at 4.12 Å and none at 4.40 Å", "energy_meV_per_magnetic_atom": 57}]}, "ground_state": {"method": "r²SCAN+U", "program": "dft", "energy_above_hull_meV_per_atom": 13}, "notes_on_the_results": {"notes": ["By their coarse meshes of k-points, the list's energies can be several meV off.", "The crystal's relaxation began in space group Fm-3m with 10 atoms in the primitive cell, and didn't keep that symmetry.", "Spins are opposed in all of the Cu–Pd pairs at 4.12 Å and in none at 4.40 Å. The spins form alternating (100) layers, 2.9 Å apart. In the usual cubic axes of the undistorted crystal, they are (110) layers. The pairs that F bridges at over 140° are Cu–F–Pd at 4.12 Å (180°), all opposed; and Cu–F–Pd at 4.40 Å (180°), all parallel.", "This is the lowest state found from eight collinear starts. The list's distances and energies, per Cu or Pd atom, are from rougher runs with fewer k-points, on the structure relaxed from parallel spins. With the full k-points, and relaxed only where that promised a gain, this state lies 12.2 meV per Cu or Pd atom below the state that parallel spins led to. Relaxing this order promised next to no gain, so its structure is the one to which the parallel start relaxed. Some spins of a parallel start turned over by themselves, so there is no relaxed parallel state to compare with. The list leaves out further states, from +58 up.", "The electrons with a U may settle in several states, and this is the lowest that a search found in this cell. The orbitals with a U have less symmetry than the starting structure, and the atoms were free to follow. A run that starts from free atoms' orbitals, with high parallel spins, ends instead in a metal. That lies 18 meV per atom above the lowest state that a search of the orbitals finds, with both on a starting guess that a learned potential had relaxed and DFT hadn't.", "The crystal has moments on Pd, which has no U, and in our tests on such compounds the gap in r²SCAN+U was typically a third of HSE06's."]}}